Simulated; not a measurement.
{"formula": "BaNiRuP2", "space_group": "I-4m2", "property": "optical response and colour of a metal", "method": {"name": "r²SCAN", "program": "dft", "known_error": "In our tests on 21 metals, its reflectance near 633 nm missed the measured one by 4 percentage points in the median, but by 19 to 28 in copper, TiN and AuAl₂, and in an earlier test by 38 in VN."}, "notes": ["The spectrum is that of independent particles, without local fields or spin–orbit coupling. The free electrons' damping isn't calculated, but taken as 0.1 eV. The transitions between bands are smeared by 0.1 eV, and their lifetimes, which would smooth peaks and dips, are left out.", "A reflectance is a flat surface's at normal incidence, and the colour is that of its mirror reflection in daylight. They and ε are means over polarisations. The film is free-standing and has that mean ε, and the sunlight is AM1.5G. The sphere is far smaller than the wavelength, and a value for a range is a mean over photon energy.", "These are the figures of the magnetic order that is given, and can change much with that order. The plasma energy and colour can be far off if the moments are false.", "The lowest plasmon is taken as the first energy at which ε₁ rises through zero with an ε₂ under 2, or under 5 if that zero is sharp. The strongest peak of energy loss can lie far higher. Over 8 eV ε₁ often grazes zero, so the plasmon can be many eV wide, and another zero could have counted. Its energy hasn't been tested against measurement."], "caution": "The crystal's structure or ground state is in some doubt; see the notes after the results.", "structure": {"cell": {"a": 3.872, "c": 12.713}, "sites": [["Ba", "2a", 0, 0, 0], ["Ni", "2c", 0, 0.5, 0.25], ["Ru", "2d", 0, 0.5, 0.75], ["P", "4e", 0, 0, 0.346]], "relaxed_in": "r²SCAN", "starting_structure": "a calculated one from the Alexandria database"}, "values": {"unscreened_plasma_energy_of_free_electrons_eV": 3.95, "least_unscreened_plasma_energy_over_polarisations_eV": 2.87, "polarisation_of_plasmon_and_onset": "across c", "lowest_plasmon_eV": 13.17, "interband_onset_eV": null, "reflectance_percent": {"450 nm": 34, "550 nm": 38, "633 nm": 44, "650 nm": 45}, "permittivity_at_633_nm": {"ε1": 0.23, "ε2": 12}, "interband_ε2": {"0.5 eV": 29, "0.75 eV": 24, "1 eV": 15, "1.25 eV": 16, "1.5 eV": 13, "2 eV": 11, "3 eV": 8.9, "5 eV": 7.1}, "colour_CIELAB": {"L*": 69, "a*": 5, "b*": 5, "C*": 7}, "sunlight_absorbed_by_an_opaque_piece_percent": 52, "daylight_through_a_10_nm_film_percent": 42, "width_of_hyperbolic_range_eV": 0.0, "absorption_of_a_small_sphere_in_water_um2_per_um3": {"400 to 700 nm": 20, "700 to 1350 nm": 9.0}, "mean_interband_ε2_from_800_to_2500_nm": 19}, "ground_state": {"method": "r²SCAN", "program": "dft", "energy_above_hull_meV_per_atom": 37, "magnetic_order": "ferromagnetic", "kind_of_order_is_decided_in_this_method": false}, "notes_on_the_results": {"notes": ["The free electrons' plasma energy is 3.95 eV (4.4 across c and 2.9 along c). The plasmon is given for light polarised across c, where the crystal conducts best. That polarisation's ε₁ first rises through zero at 1.42 eV, but with an ε₂ of 13 that is too damped to count as a plasmon. The lowest zero that is sharp, or has little loss, is the plasmon at 13.17 eV.", "For light polarised across c, the ε₂ of the transitions between bands is already over 1 at 0.3 eV, the lowest energy that is looked at, so no onset is given. A clear window, in which it stays under 1 just above the plasmon, is looked for only where the plasmon lies under 5 eV.", "At 633 nm, by axis, ε is 0.63 + 14i across c and −0.59 + 6.8i along c. Depending on the polarisation, it reflects 47% across c and 38% along c, a contrast of 9 points.", "The absorption of a small sphere of it in water has no strong, clear peak between 0.5 and 5 eV, but rises to 52 μm² per μm³ by 5 eV. The sphere's plasmon needs ε₁ near −3.5 and a small ε₂.", "From 3.32 eV to 4.75 eV, ε₁ is negative for one polarisation and positive for another, and that is the widest of several such stretches. But to count as hyperbolic it has to be larger in size than ε₂ in both, and no such range is 0.05 eV wide. Within that stretch it comes nearest at 4.44 eV, where ε is −1.1 + 6.5i across c and 8.7 + 7.2i along c.", "The remaining notes are on the crystal's structure and ground state.", "The magnetic order is undecided, since the lowest states are too close to rank with confidence. DFT often gives a metal weak moments that the real one lacks, so this one's may not be real."]}, "run_times": {"this_property": ["r²SCAN single point with independent-particle optics (5 atoms, 972 k-points, 486-point k-mesh for the optics, 73 bands, k·p interpolation between the k-points, spin-polarised): 1.8 min on 4 vCPUs (AMD EPYC)."]}}